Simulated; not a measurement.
{"formula": "RbAsH2", "space_group": "Pmmn", "property": "orbital make-up of the electronic states", "method": {"name": "r²SCAN, with Löwdin's projections of the states", "program": "our DFT code", "known_error": "In our tests on 61 crystals, our DFT code and VASP agreed within 0.05 eV on a centre and 1 point on a share nine times in ten, but another choice of orbitals often changes a share by 10 to 60% of itself, and typically moves a centre by 0.1 eV, or by 0.3 for an early metal's d and 0.7 for a metal's p."}, "notes": ["Our DFT code projects the states on free atoms' orbitals, made orthogonal by Löwdin's method, and our own script averages over energy, so counts and shares are approximate.", "A shell's centre is the mean energy of the middle 80% of its filled states, over all its element's atoms, and its marks are the means around their 10% and 90% points. Its count includes its share of the bonds, so a formally empty shell has one too.", "Energies are from the valence-band top, and states are counted down to −12 eV, or −17 for Rb 4p, As 4s and As 4p. A shell may have gaps between its marks, so its centre is a mean and needn't be a level. Weight in a distant band can pull a mark far out, and the centre too.", "The shares of the highest filled and the lowest empty state are means over any states that are degenerate with them. Those within 0.3 eV can differ, since a flatter band nearby can outweigh that state.", "These states are calculated without spin–orbit coupling, which would split Rb 4p.", "The remaining notes are on the crystal's structure and ground state.", "The gap in r²SCAN is typically 20 to 30% too narrow, by our tests."], "caution": "Some of these results are doubtful; see the notes after them.", "structure": {"origin_choice": 2, "cell": {"a": 4.634, "b": 5.719, "c": 7.408}, "sites": [["Rb", "2a", 0.25, 0.25, 0.2458], ["As", "2a", 0.25, 0.25, 0.7665], ["H", "4f", 0.0138, 0.25, 0.6232]], "relaxed_in": "r²SCAN", "starting_structure": "a calculated one from the Alexandria database"}, "values": {"filled_shells": {"Rb 4p": {"electrons_per_atom": 6.0, "centre_eV": -11.44, "lower_mark_eV": -11.8, "upper_mark_eV": -11.0}, "As 4s": {"electrons_per_atom": 1.6, "centre_eV": -10.1, "lower_mark_eV": -11.8, "upper_mark_eV": -3.1}, "As 4p": {"electrons_per_atom": 4.0, "centre_eV": -2.26, "lower_mark_eV": -5.0, "upper_mark_eV": -0.4}, "H 1s": {"electrons_per_atom": 1.0, "centre_eV": -6.2, "lower_mark_eV": -11.6, "upper_mark_eV": -3.2}}, "shares_within_0.3_eV_of_the_valence_band_top_percent": {"As 4p": 95, "the rest": 4}, "shares_within_0.3_eV_of_the_conduction_band_bottom_percent": {"As 4p": 25, "H 1s": 18, "As 4s": 10, "the rest": 47}, "shares_of_the_highest_filled_state_percent": {"As 4p": 98, "the rest": 2}, "shares_of_the_lowest_empty_state_percent": {"As 4s": 25, "As 4p": 6, "H 1s": 5, "the rest": 65}}, "ground_state": {"method": "r²SCAN", "program": "our DFT code", "energy_above_hull_meV_per_atom": 0, "magnetic_order": "none"}, "notes_on_the_results": {"notes": ["The highest energy at which Rb 4p holds most of the states is −11.26 eV, with no empty range between that and the next filled states.", "The rest of the states lies in shells that aren't named, such as most elements' outer s, or in no orbital, as between the atoms. At the conduction-band bottom it is so large that the named shells are a poor description. Most metals' empty p shells aren't projected on, so their neighbours' counts and shares take in part of that weight."]}, "run_times": {"this_property": ["Our DFT code, r²SCAN single point with density of states (8 atoms, 120 k-points, 960-point k-mesh for the density of states): 7 s on 16 vCPUs (AMD EPYC)."]}}